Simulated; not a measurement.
{"material": "amorphous SiO₂/largely crystalline HfO₂ with an oxide layer of La, at 10.9×10¹⁴ cations/cm²", "family": "thinner and thicker dipole layers between amorphous silica and largely crystalline hafnia", "design": {"dopant": "La", "codopant": null, "share": 50, "cations": 12}, "added_cations_1e14_per_cm2": {"La": 10.88}, "method": "Learned potentials made this structure. NEP89 quenched the two films, and PET-MAD relaxed them, and then, with every mass set to 25 u, melted the middle of the stack at 5000 K, held it at 3200 K for 4.5 ps, cooled it to 1400 K in 9 ps and then to 100 K, and relaxed it. r²SCAN at 500 eV (PAW, Γ point, dipole correction) then relaxed it for up to 12 steps, towards 0.12 eV/Å. Atoms tagged 0 stayed where the potentials put them, and those tagged 2 moved as one body. The undoped stacks' and crystalline oxides' values were calculated beforehand in the DFT code, with the same PAW files. A threshold shift is the vacuum step of a blank, which is the same stack with a layer of HfO₂, less this stack's. The blank's layer has as many cations as this one. What HSE06 adds to the blank is taken from a blank with eight. No cell was tested for whether bonds still join the silica to the hafnia.", "check_against_measurements": "At this dose the method failed its check. With La, Al and Y, mean shifts from the blank were 0.37 V off, where predicting no shift gives 0.29, though the three came out in the measured order. From the stack with no layer, which wasn't the check's zero, they were 0.20 V off. The measured values were interpolated or scaled from other doses, and the other elements and quantities are unchecked at this one. Measured with La alone, in other stacks: −55 mV for each 10¹⁴/cm² (Suarez-Segovia et al., IEEE Electron Device Letters), and −0.35 V from a cap of unknown dose (Sato et al., VLSI Symposium 2008).", "limits": "There is no silicon channel, gate metal or fixed charge, and the layer was put at the interface by hand. The potentials have no explicit long-range electrostatics. PET-MAD's energies favour large dipoles more than r²SCAN's do, so it probably exaggerates differences between layers. The slab's free faces can set its gap. The melt's height is fixed by an assumed volume for each oxide, which the added thickness mostly repeats.", "note": "This is one small glass. Its step scatters from glass to glass by 0.6 to 1.2 V, depending on the layer, so only the mean of many is a prediction. A state's shares are as the DFT code divides it among the atoms, and another division would give other shares.", "zero_of_the_shifts": "The blank only adds HfO₂ to HfO₂, which should shift nothing, yet its vacuum step lies 0.41 ± 0.05 V from that of the stack with no layer, for an unknown cause. So the zero of these shifts is unsure by about that much, and those from the blank were mostly more negative than the measured ones.", "threshold_shift_of_all_cells_V": {"mean": -0.911, "standard_error": 0.063, "cells": 128, "mean_from_the_stack_with_no_layer": -0.501}, "r2SCAN": {"vacuum_step_hafnia_less_silica_eV": 0.26, "slab_gap_eV": 3.884, "highest_filled_state_shares": {"Si": 0.0, "O": 0.95, "Hf": 0.04, "La": 0.0}, "lowest_empty_state_shares": {"Si": 0.14, "O": 0.43, "Hf": 0.0, "La": 0.43}, "threshold_shift_V": -1.688, "largest_force_left_eV_per_angstrom": 0.058, "dopants": {"La": {"effective_coordination_number": 5.51, "oxygen_bond_angstrom": 2.417, "share_of_its_oxygens_on_Si": 0.57, "share_of_its_oxygens_on_Hf": 0.35}}, "Si_O_Si_bridges": 39, "oxygens_on_one_Si": 18, "O_O_bonds": 0}, "structure_from_the_learned_potentials": {"cell_angstrom": [10.5, 10.5, 31.0], "elements": "Si Si O O O Si O Si Si O O Si O O Si O O O O O O Si O O Si Si Si Si O O O Si O O O O Si O Si O O O O O Si O O O Si O O Si O Si O O Si O O O Si O Si O O O O O Si O Si O O O O Hf O Hf O Hf O O Hf O Hf Hf O O Hf O O O Hf O Hf O Hf O O O Hf O Hf O Hf Hf O Hf O O O O O O O O O O O O Hf O O O O Hf Hf O O Hf O O O Hf Hf Hf O Hf O O Hf O O O La O La La O O La La O La O La O La La O O O O La O O O La O O La O O O", "tags": "011011000100011110110110101111011001110111111100100100111010000011000100212111112222122221121212211111221112212111212121221212121222212221112211111111111111111111111111111111", "positions_angstrom": [[5.265, 9.789, 6.205], [7.506, 5.798, 9.208], [6.057, 8.74, 14.993], [4.364, 3.748, 6.61], [8.607, 5.454, 10.377], [2.131, 3.843, 13.98], [2.082, 4.79, 7.26], [4.171, 7.804, 8.218], [0.012, 1.104, 6.932], [3.694, 9.442, 12.043], [4.382, 6.175, 7.937], [0.307, 8.926, 5.94], [2.952, 1.602, 7.415], [3.94, 9.847, 15.874], [1.182, 6.325, 12.257], [8.468, 9.514, 12.991], [7.235, 5.438, 16.146], [5.263, 8.869, 7.582], [9.975, 3.563, 11.364], [9.568, 6.431, 16.151], [6.665, 4.502, 8.73], [3.752, 7.918, 12.629], [1.787, 2.92, 9.155], [0.81, 10.486, 6.043], [8.679, 5.365, 15.313], [8.231, 9.89, 6.177], [4.526, 8.382, 15.487], [5.661, 8.028, 10.646], [3.456, 3.566, 13.036], [9.774, 1.215, 12.246], [0.596, 0.721, 8.43], [8.914, 10.254, 14.377], [1.814, 0.577, 12.375], [3.448, 6.298, 5.569], [4.139, 8.991, 5.279], [6.572, 9.32, 10.813], [3.141, 0.359, 11.519], [7.377, 2.252, 10.291], [2.056, 1.378, 8.748], [1.358, 5.096, 13.308], [9.195, 8.416, 9.764], [3.916, 7.316, 19.979], [6.56, 6.829, 10.017], [6.003, 2.77, 13.313], [10.118, 4.724, 10.323], [4.324, 1.377, 11.964], [1.498, 8.148, 5.149], [10.365, 4.466, 8.736], [0.565, 1.142, 13.193], [6.758, 9.815, 5.518], [2.825, 8.132, 7.36], [6.209, 3.168, 9.658], [8.307, 6.558, 8.029], [2.994, 7.885, 5.752], [4.275, 8.095, 9.782], [2.79, 0.534, 9.932], [4.76, 2.94, 12.299], [8.932, 0.849, 6.568], [0.744, 5.79, 10.776], [9.318, 9.075, 5.251], [3.603, 5.219, 6.83], [0.397, 2.699, 6.821], [4.455, 2.186, 7.216], [5.073, 0.924, 6.379], [5.23, 3.664, 10.909], [2.62, 7.011, 11.984], [5.297, 2.321, 8.615], [10.45, 8.149, 7.358], [1.056, 3.74, 7.93], [5.236, 7.44, 12.121], [9.045, 8.014, 8.188], [8.076, 9.159, 7.61], [2.054, 5.689, 25.791], [7.4, 9.93, 20.324], [9.05, 5.688, 25.788], [9.039, 8.565, 20.516], [6.041, 1.309, 16.696], [3.835, 6.043, 21.74], [1.75, 7.997, 18.281], [7.301, 0.801, 21.76], [9.043, 2.879, 25.847], [2.049, 0.438, 25.797], [0.301, 1.73, 25.425], [0.305, 0.476, 23.842], [9.087, 3.407, 20.387], [9.056, 9.568, 24.328], [9.055, 0.44, 25.799], [0.3, 3.203, 24.039], [3.802, 6.978, 25.424], [5.571, 1.879, 21.786], [5.552, 7.138, 21.934], [5.551, 8.128, 25.851], [7.272, 5.992, 21.724], [5.547, 0.438, 25.784], [2.032, 8.513, 20.274], [7.31, 0.471, 23.841], [2.053, 4.316, 24.32], [9.047, 4.578, 22.175], [2.048, 4.592, 22.167], [3.757, 2.122, 19.99], [5.54, 3.41, 20.373], [7.296, 4.591, 20.262], [9.047, 4.314, 24.322], [7.288, 5.725, 23.841], [0.268, 6.029, 21.831], [3.757, 0.726, 21.68], [0.179, 7.316, 20.204], [5.545, 4.318, 24.324], [2.054, 2.88, 25.848], [2.4, 4.017, 15.542], [2.052, 8.13, 25.849], [0.347, 2.208, 20.084], [2.06, 9.847, 22.116], [9.016, 8.656, 18.373], [7.306, 8.449, 24.039], [2.07, 1.886, 21.904], [5.547, 5.686, 25.802], [0.342, 9.864, 20.133], [3.79, 0.469, 23.836], [0.262, 4.735, 20.325], [5.553, 9.56, 24.32], [5.544, 2.878, 25.848], [2.077, 7.131, 21.809], [3.803, 8.445, 24.031], [9.127, 9.849, 22.18], [3.797, 1.729, 25.417], [2.024, 3.399, 20.446], [3.799, 3.193, 24.023], [5.498, 9.841, 22.088], [7.301, 6.978, 25.425], [0.305, 8.449, 24.029], [0.306, 5.726, 23.836], [7.294, 3.198, 24.029], [0.341, 0.73, 21.651], [0.305, 6.982, 25.419], [2.054, 9.566, 24.322], [3.806, 5.722, 23.84], [5.575, 8.586, 20.359], [5.529, 4.586, 22.147], [9.017, 1.866, 21.798], [7.297, 1.732, 25.42], [9.057, 8.128, 25.851], [7.288, 7.37, 20.101], [5.83, 9.18, 18.364], [0.65, 2.759, 16.886], [0.081, 7.358, 12.758], [7.323, 3.372, 17.226], [7.248, 7.719, 16.849], [1.047, 2.543, 13.897], [5.389, 3.901, 18.316], [7.734, 0.238, 18.132], [8.456, 0.109, 10.574], [9.273, 3.946, 18.342], [0.438, 9.644, 17.037], [3.803, 4.679, 20.249], [8.46, 7.371, 12.189], [8.02, 1.122, 14.443], [3.811, 5.523, 17.951], [8.445, 3.162, 13.002], [9.135, 3.796, 15.408], [4.678, 7.222, 16.593], [7.302, 2.103, 19.76], [1.873, 4.266, 18.387], [4.041, 0.529, 17.95], [3.63, 7.849, 14.223], [8.366, 5.6, 13.732], [0.06, 0.149, 14.424], [0.132, 6.021, 18.265], [3.704, 9.895, 20.09], [8.704, 9.365, 15.715], [5.748, 0.603, 14.548], [9.612, 1.087, 17.304], [1.914, 0.886, 17.328], [8.992, 7.122, 22.013]]}, "structure_after_r2SCAN": {"cell_angstrom": [10.5, 10.5, 31.0], "elements": "Si Si O O O Si O Si Si O O Si O O Si O O O O O O Si O O Si Si Si Si O O O Si O O O O Si O Si O O O O O Si O O O Si O O Si O Si O O Si O O O Si O Si O O O O O Si O Si O O O O Hf O Hf O Hf O O Hf O Hf Hf O O Hf O O O Hf O Hf O Hf O O O Hf O Hf O Hf Hf O Hf O O O O O O O O O O O O Hf O O O O Hf Hf O O Hf O O O Hf Hf Hf O Hf O O Hf O O O La O La La O O La La O La O La O La La O O O O La O O O La O O La O O O", "tags": "011011000100011110110110101111011001110111111100100100111010000011000100212111112222122221121212211111221112212111212121221212121222212221112211111111111111111111111111111111", "positions_angstrom": [[5.265, 9.789, 6.205], [7.469, 5.814, 9.192], [5.82, 8.791, 14.798], [4.364, 3.748, 6.61], [8.522, 5.38, 10.358], [2.027, 3.95, 13.795], [2.082, 4.79, 7.26], [4.171, 7.804, 8.218], [0.012, 1.104, 6.932], [3.641, 9.486, 12.042], [4.382, 6.175, 7.937], [0.307, 8.926, 5.94], [2.952, 1.602, 7.415], [3.657, 9.903, 15.561], [1.196, 6.509, 12.211], [8.452, 9.603, 12.698], [6.975, 5.525, 15.759], [5.263, 8.869, 7.582], [10.122, 3.673, 11.368], [9.314, 6.553, 15.803], [6.665, 4.502, 8.73], [3.723, 7.914, 12.512], [1.794, 2.922, 9.147], [0.81, 10.486, 6.043], [8.442, 5.462, 14.991], [8.231, 9.89, 6.177], [4.299, 8.439, 15.315], [5.664, 8.089, 10.599], [3.258, 3.665, 12.762], [9.753, 1.323, 11.987], [0.596, 0.721, 8.43], [8.75, 10.382, 14.103], [1.772, 0.671, 12.325], [3.448, 6.298, 5.569], [4.139, 8.991, 5.279], [6.494, 9.434, 10.656], [3.097, 0.392, 11.493], [7.32, 2.372, 10.354], [2.056, 1.378, 8.748], [1.264, 5.246, 13.216], [9.218, 8.432, 9.738], [3.608, 7.553, 19.674], [6.555, 6.895, 9.95], [5.824, 2.958, 13.244], [10.092, 4.806, 10.308], [4.272, 1.441, 11.896], [1.498, 8.148, 5.149], [10.365, 4.466, 8.736], [0.471, 1.276, 13.026], [6.758, 9.815, 5.518], [2.825, 8.132, 7.36], [6.149, 3.224, 9.651], [8.307, 6.558, 8.029], [2.994, 7.885, 5.752], [4.251, 8.122, 9.767], [2.784, 0.51, 9.898], [4.628, 3.047, 12.192], [8.932, 0.849, 6.568], [0.458, 6.092, 10.789], [9.318, 9.075, 5.251], [3.603, 5.219, 6.83], [0.397, 2.699, 6.821], [4.455, 2.186, 7.216], [5.073, 0.924, 6.379], [5.103, 3.755, 10.8], [2.674, 6.978, 11.748], [5.297, 2.321, 8.615], [10.45, 8.149, 7.358], [1.056, 3.74, 7.93], [5.243, 7.522, 12.068], [9.045, 8.014, 8.188], [8.076, 9.159, 7.61], [1.781, 5.869, 25.368], [7.131, 10.069, 19.958], [8.776, 5.869, 25.364], [8.769, 8.723, 20.137], [5.786, 1.397, 16.293], [3.568, 6.208, 21.303], [1.468, 8.14, 17.896], [7.032, 0.981, 21.348], [8.769, 3.059, 25.424], [1.775, 0.618, 25.374], [0.027, 1.91, 25.002], [0.031, 0.657, 23.418], [8.815, 3.575, 19.981], [8.783, 9.748, 23.904], [8.781, 0.62, 25.376], [0.026, 3.383, 23.616], [3.528, 7.159, 25.0], [5.297, 2.052, 21.369], [5.301, 7.3, 21.535], [5.278, 8.308, 25.427], [6.992, 6.145, 21.288], [5.274, 0.618, 25.36], [1.788, 8.667, 19.914], [7.036, 0.651, 23.418], [1.779, 4.496, 23.896], [8.75, 4.747, 21.749], [1.799, 4.765, 21.74], [3.468, 2.294, 19.605], [5.256, 3.563, 19.96], [7.003, 4.752, 19.802], [8.774, 4.494, 23.898], [7.014, 5.905, 23.418], [-0.002, 6.205, 21.428], [3.479, 0.906, 21.274], [-0.068, 7.512, 19.847], [5.271, 4.498, 23.9], [1.781, 3.061, 25.425], [2.431, 4.127, 15.329], [1.778, 8.311, 25.426], [0.079, 2.386, 19.66], [1.784, 10.014, 21.688], [8.772, 8.754, 18.009], [7.033, 8.629, 23.615], [1.784, 2.058, 21.5], [5.274, 5.866, 25.378], [0.064, 10.049, 19.69], [3.516, 0.649, 23.413], [-0.017, 4.912, 19.931], [5.279, 9.74, 23.897], [5.271, 3.059, 25.425], [1.801, 7.293, 21.449], [3.529, 8.625, 23.607], [8.878, 10.027, 21.768], [3.523, 1.909, 24.994], [1.758, 3.572, 20.047], [3.525, 3.373, 23.599], [5.212, 10.023, 21.683], [7.028, 7.158, 25.002], [0.031, 8.629, 23.605], [0.033, 5.906, 23.413], [7.021, 3.379, 23.605], [0.064, 0.9, 21.216], [0.031, 7.162, 24.996], [1.78, 9.747, 23.898], [3.532, 5.902, 23.416], [5.285, 8.753, 19.979], [5.25, 4.754, 21.716], [8.753, 2.039, 21.384], [7.024, 1.912, 24.996], [8.783, 8.309, 25.428], [7.008, 7.518, 19.659], [5.554, 9.361, 17.999], [0.324, 2.872, 16.594], [0.29, 7.662, 12.824], [7.093, 3.439, 16.839], [7.011, 7.762, 16.641], [0.938, 2.67, 13.764], [5.095, 3.832, 17.866], [7.437, 0.353, 17.77], [8.402, 0.174, 10.463], [9.012, 4.111, 17.945], [0.184, 9.776, 16.756], [3.55, 4.862, 19.767], [8.73, 7.445, 12.01], [7.823, 1.22, 14.028], [3.527, 5.337, 17.27], [8.276, 3.267, 12.719], [8.922, 3.898, 15.074], [4.471, 7.305, 16.441], [7.044, 2.244, 19.366], [1.549, 4.385, 18.007], [3.781, 0.724, 17.582], [3.464, 7.743, 14.076], [8.237, 5.673, 13.391], [-0.122, 0.316, 14.233], [-0.089, 6.226, 17.9], [3.437, 10.095, 19.681], [8.452, 9.5, 15.413], [5.541, 0.6, 14.225], [9.287, 1.262, 16.948], [1.64, 1.04, 16.978], [8.701, 7.286, 21.604]]}, "run_times": ["melt and quench of 2 cells with the learned potential PET-MAD, 64 runs (174 atoms): 2,395 to 6,739 s each on 4 vCPUs (AMD EPYC, Intel Xeon).", "r²SCAN relaxation, 128 runs (174 atoms): 139 to 1,175 s each on 16 vCPUs (AMD EPYC, Intel Xeon).", "HSE06 single point, 4 runs (174 atoms): 492 to 1,382 s each on 16 vCPUs (AMD EPYC, Intel Xeon)."]}